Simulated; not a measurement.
{"formula": "Sb", "space_group": "I4_1/amd", "property": "Mössbauer parameters", "of": {"nucleus": "121Sb"}, "method": {"name": "r²SCAN+rVV10", "program": "dft", "known_error": "In our tests its isomer shifts missed 16 measured ones by 0.5 mm/s on average, and its quadrupole couplings missed 83 measured ones of various elements, three of them Sb's, by 10% in the median."}, "notes": ["The parameters are for atoms at rest. Velocities are for the γ ray of 37.13 keV. The coupling is eQVzz, for the ground level's tabulated quadrupole moment Q of −543 mb (Stone, IAEA, INDC(NDS)-0833, 2021).", "The isomer shift is against InSb, from the density at the nucleus by a straight line that is fitted to the measured shifts of 16 sites. In our tests that line put InSb itself at +0.47 mm/s, and not at zero. How well it ranks similar crystals hasn't been tested.", "Spin–orbit coupling is left out, which can move the gradients at and beside Sb. In our tests it moved some heavy elements' by next to nothing, and Bi's in Bi₂Se₃ by over half."], "caution": "The crystal's structure or ground state is in some doubt; see the notes after the results.", "values": {"sites": {"Sb": {"isomer_shift_mm_per_s": -3.48, "quadrupole_coupling_mm_per_s": -0.53, "Vzz_1e21_V_per_m2": 1.21, "asymmetry": 0, "Vzz_axis": "along c (towards a neighbouring Sb)"}}}, "structure": {"origin_choice": 2, "cell": {"a": 6.025, "c": 3.158}, "sites": [["Sb", "4a", 0, 0.75, 0.125]], "relaxed_in": "r²SCAN+rVV10", "starting_structure": "a calculated one from the Alexandria database"}, "ground_state": {"method": "r²SCAN+rVV10", "program": "dft", "energy_above_hull_meV_per_atom": 159, "magnetic_order": "none"}, "notes_on_the_results": {"notes": ["By Löwdin's projections, Sb's valence shell holds 1.83 s and 3.13 p electrons, of which the p orbital along the axis of Vzz holds 1.04 electrons, and the two across it 1.05 each on average. These counts move charge from anions to cations, so they compare only between sites with like neighbours, and to about 0.03 electron. In our tests an imbalance of under 0.2 electron followed the gradient poorly. In a few test crystals an s electron was worth about −19 mm/s of shift, and a p electron +1.", "The remaining notes are on the crystal's structure and ground state.", "Another structure of this formula, a measured one (COD 9009655) in space group R-3m, whose strongest bonds, judged by their lengths, form layers, lies 159 meV per atom below the crystal."]}, "run_times": {"this_property": ["r²SCAN+rVV10 single point with electric field gradients (2 atoms, 20,577 k-points): 13 s on 16 vCPUs (Intel Xeon).", "r²SCAN+rVV10 single point with electric field gradients (2 atoms, 8,232 k-points): 25 s on 4 vCPUs (Intel Xeon).", "r²SCAN+rVV10 single point (2 atoms, 3,993 k-points): 10 s on 4 vCPUs (Intel Xeon).", "Together these used 5.8 vCPU-minutes."]}}